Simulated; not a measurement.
{"material": "amorphous SiO₂/largely crystalline HfO₂ with an oxide layer of 75% Tc and 25% Be", "family": "dipole layers between amorphous silica and largely crystalline hafnia", "design": {"dopant": "Be", "codopant": "Tc", "share": 75}, "added_cations_1e14_per_cm2": {"Be": 1.81, "Tc": 5.44}, "method": "Learned potentials made this structure. NEP89 quenched the two films, and PET-MAD relaxed them, and then, with every mass set to 25 u, melted the middle of the stack at 5000 K, held it at 3200 K for 4.5 ps, cooled it to 1400 K in 9 ps and then to 100 K, and relaxed it. r²SCAN at 500 eV (PAW, Γ point, dipole correction) then relaxed it for up to 12 steps, towards 0.12 eV/Å. Atoms tagged 0 stayed where the potentials put them, and those tagged 2 moved as one body. The undoped stacks' and crystalline oxides' values were calculated beforehand in the DFT code, with the same PAW files. A threshold shift is the vacuum step of a blank, which is the same stack with a layer of HfO₂, less this stack's. In trials with Tc alone, no chain of bonds joined the silica to the hafnia in 8 of 11 cells. The shift of such a cell is that of two separate faces with the oxide between them, and not of a bonded gate stack.", "check_against_measurements": "This method missed its check: for six elements, differences between mean shifts were 0.32 V off, where 0.25 was allowed and predicting no change gives 0.44. That supports a large change's direction, and not its size. The other quantities are unchecked. No measured shift was compared for Be. No measured shift was compared for Tc.", "limits": "There is no silicon channel, gate metal or fixed charge, and the layer was put at the interface by hand. The potentials have no explicit long-range electrostatics. PET-MAD's energies favour large dipoles more than r²SCAN's do, so it probably exaggerates differences between layers. The slab's free faces can set its gap. The melt's height is fixed by an assumed volume for each oxide, which the added thickness mostly repeats.", "note": "This is one small glass. Its step scatters from glass to glass by 0.6 to 1.2 V, depending on the layer, so only the mean of many is a prediction. A state's shares are as the DFT code divides it among the atoms, and another division would give other shares.", "zero_of_the_shifts": "The blank only adds HfO₂ to HfO₂, which should shift nothing, yet its vacuum step lies 0.26 ± 0.05 V from that of the stack with no layer, for an unknown cause. So the zero of these shifts is unsure by about that much, and those from the blank were mostly more negative than the measured ones.", "left_out_of_the_mean_because": "the gap was under 0.2 eV", "r2SCAN": {"vacuum_step_hafnia_less_silica_eV": -2.386, "slab_gap_eV": 0.022, "highest_filled_state_shares": {"O": 0.95, "Si": 0.04, "Hf": 0.0, "Tc": 0.0, "Be": 0.01}, "lowest_empty_state_shares": {"O": 0.46, "Si": 0.0, "Hf": 0.03, "Tc": 0.51, "Be": 0.0}, "threshold_shift_V": 1.109, "largest_force_left_eV_per_angstrom": 1.123, "dopants": {"Be": {"effective_coordination_number": 3.67, "oxygen_bond_angstrom": 1.639, "share_of_its_oxygens_on_Si": 0.86, "share_of_its_oxygens_on_Hf": 0.0}, "Tc": {"effective_coordination_number": 3.78, "oxygen_bond_angstrom": 1.712, "share_of_its_oxygens_on_Si": 0.04, "share_of_its_oxygens_on_Hf": 0.39}}, "Si_O_Si_bridges": 46, "oxygens_on_one_Si": 5, "O_O_bonds": 0}, "structure_from_the_learned_potentials": {"cell_angstrom": [10.5, 10.5, 31.0], "elements": "O O O O O O Si O Si Si Si O O O O O Si Si Si O O O O O O Si Si Si O O O Si O O O O Si O O O O Si O O O O Si Si O O Si Si O O Si O O O O O Si Si Si Si O O O Si O O O Si O O Hf O O Hf Hf Hf O O O Hf O O O O Hf O O O Hf O O Hf O O O O Hf O Hf O O Hf O O O O O O Hf Hf Hf O Hf Hf O O O Hf Hf O Hf O O O Hf O Hf O O O O O O O O Hf Hf O O Hf O Tc O O Be O Tc Tc O O O O O O O Be Tc O O O Tc O O O O Tc O O O O O", "tags": "0100011001001011101011011001110111101000011011110111000011000001101010102222111211211221221221212221112212222111221111111222111212112121212222111111111111111111111111111111111", "positions_angstrom": [[2.609, 7.785, 8.142], [3.654, 9.648, 14.4], [5.663, 5.964, 8.359], [4.306, 8.141, 6.194], [8.296, 1.01, 6.031], [4.547, 8.385, 12.166], [0.017, 2.322, 11.499], [8.242, 5.737, 7.354], [5.286, 4.387, 8.293], [8.22, 7.348, 11.14], [10.488, 8.053, 6.308], [6.395, 3.799, 7.284], [1.27, 2.439, 12.52], [2.153, 3.563, 5.574], [4.965, 4.05, 9.853], [10.059, 0.799, 10.983], [2.898, 2.232, 12.459], [8.825, 5.439, 5.868], [1.271, 7.231, 8.833], [3.838, 4.085, 7.631], [4.126, 1.141, 9.402], [3.641, 3.612, 12.032], [0.274, 1.742, 5.864], [6.523, 9.147, 16.434], [5.768, 10.481, 13.058], [6.728, 1.001, 6.361], [0.624, 3.317, 6.108], [4.574, 0.404, 14.114], [7.737, 7.129, 9.58], [0.373, 2.586, 9.83], [6.477, 1.127, 7.989], [5.509, 0.36, 9.088], [0.347, 5.8, 12.28], [6.076, 10.254, 10.487], [2.249, 4.056, 10.013], [6.797, 8.0, 7.378], [0.864, 4.325, 9.156], [1.538, 8.068, 5.79], [9.853, 0.628, 8.058], [2.889, 5.972, 6.119], [6.051, 10.086, 5.937], [9.657, 5.02, 11.562], [1.602, 0.29, 9.26], [4.785, 4.361, 5.214], [2.926, 0.878, 11.557], [1.366, 5.715, 8.472], [2.985, 0.188, 10.105], [0.155, 0.962, 9.429], [9.567, 6.902, 5.57], [9.454, 3.415, 11.988], [5.878, 9.34, 11.863], [3.062, 7.736, 11.174], [9.976, 4.324, 5.538], [4.895, 9.647, 8.258], [7.15, 6.618, 8.171], [6.222, 2.207, 5.377], [8.465, 7.454, 16.619], [9.671, 7.965, 11.34], [7.487, 4.775, 5.105], [0.604, 3.731, 7.662], [3.409, 4.463, 6.097], [5.507, 8.925, 6.94], [6.265, 3.812, 5.663], [3.621, 4.559, 10.691], [1.478, 7.487, 10.41], [0.049, 7.833, 7.96], [10.051, 4.897, 9.968], [2.859, 7.511, 6.558], [8.233, 5.801, 11.722], [9.984, 9.557, 5.959], [7.114, 8.317, 11.878], [9.77, 0.587, 6.451], [8.881, 3.517, 23.881], [1.888, 8.768, 23.888], [7.131, 10.181, 24.366], [3.631, 1.122, 25.895], [0.23, 4.645, 22.157], [7.226, 0.715, 20.592], [1.806, 8.436, 21.717], [5.383, 2.269, 25.469], [6.238, 4.903, 15.648], [3.782, 2.085, 21.839], [3.637, 8.813, 25.846], [3.681, 5.975, 20.489], [7.199, 7.401, 21.896], [1.884, 6.046, 24.078], [7.134, 6.372, 25.891], [0.074, 3.932, 18.714], [7.133, 4.931, 24.365], [1.884, 3.518, 23.884], [10.28, 2.7, 16.202], [5.386, 3.515, 23.882], [3.632, 10.181, 24.37], [2.093, 7.624, 16.737], [8.883, 8.766, 23.885], [3.474, 0.536, 20.522], [0.134, 6.372, 25.893], [5.382, 0.794, 24.081], [7.133, 1.123, 25.891], [7.228, 2.866, 17.314], [0.382, 5.656, 20.289], [3.674, 4.648, 22.251], [8.882, 2.269, 25.466], [3.634, 3.564, 25.84], [3.555, 9.888, 22.22], [1.885, 7.517, 25.471], [1.884, 0.796, 24.08], [0.132, 1.124, 25.893], [3.635, 6.37, 25.891], [2.206, 2.67, 17.38], [8.856, 2.004, 20.26], [0.129, 9.869, 22.237], [0.133, 10.182, 24.369], [3.634, 4.931, 24.365], [8.858, 8.588, 21.775], [1.924, 7.043, 20.216], [5.369, 8.554, 21.742], [5.405, 3.345, 21.78], [7.148, 9.936, 22.248], [7.096, 4.69, 22.212], [5.38, 4.689, 20.301], [5.384, 7.518, 25.467], [1.883, 2.268, 25.469], [0.132, 8.814, 25.844], [0.1, 0.758, 20.547], [1.884, 1.838, 20.264], [7.082, 2.155, 22.012], [8.883, 0.793, 24.078], [1.952, 3.221, 21.781], [5.382, 8.766, 23.882], [6.999, 5.943, 20.432], [5.358, 7.226, 20.191], [5.384, 6.043, 24.076], [2.072, 4.543, 20.291], [7.131, 8.814, 25.841], [10.46, 6.453, 18.317], [7.133, 3.565, 25.843], [0.126, 2.159, 22.026], [0.13, 3.565, 25.84], [0.133, 4.933, 24.366], [8.884, 7.518, 25.47], [8.884, 6.045, 24.079], [10.411, 7.336, 21.548], [8.89, 3.399, 21.738], [7.056, 5.559, 18.29], [5.324, 1.869, 18.08], [8.263, 7.616, 19.534], [8.863, 4.835, 16.245], [0.507, 7.271, 11.781], [3.626, 7.411, 22.003], [6.808, 0.277, 16.481], [3.367, 6.512, 16.744], [8.243, 0.725, 15.769], [10.038, 9.17, 17.958], [3.31, 9.131, 10.282], [3.672, 6.194, 10.9], [4.008, 0.756, 18.378], [2.979, 5.212, 15.741], [0.114, 1.082, 18.434], [3.392, 8.633, 13.325], [9.274, 7.691, 18.063], [5.38, 10.099, 20.413], [4.755, 7.278, 16.156], [3.65, 5.917, 18.407], [7.336, 4.566, 16.863], [5.401, 0.955, 15.487], [5.692, 2.148, 19.874], [2.238, 7.932, 12.593], [6.918, 0.621, 18.313], [0.558, 2.613, 17.684], [4.747, 3.302, 17.487], [8.863, 4.995, 20.413], [1.829, 9.84, 20.279], [8.883, 10.004, 20.341], [3.709, 1.742, 13.781]]}, "structure_after_r2SCAN": {"cell_angstrom": [10.5, 10.5, 31.0], "elements": "O O O O O O Si O Si Si Si O O O O O Si Si Si O O O O O O Si Si Si O O O Si O O O O Si O O O O Si O O O O Si Si O O Si Si O O Si O O O O O Si Si Si Si O O O Si O O O Si O O Hf O O Hf Hf Hf O O O Hf O O O O Hf O O O Hf O O Hf O O O O Hf O Hf O O Hf O O O O O O Hf Hf Hf O Hf Hf O O O Hf Hf O Hf O O O Hf O Hf O O O O O O O O Hf Hf O O Hf O Tc O O Be O Tc Tc O O O O O O O Be Tc O O O Tc O O O O Tc O O O O O", "tags": "0100011001001011101011011001110111101000011011110111000011000001101010102222111211211221221221212221112212222111221111111222111212112121212222111111111111111111111111111111111", "positions_angstrom": [[2.609, 7.785, 8.142], [3.324, 9.531, 14.204], [5.663, 5.964, 8.359], [4.306, 8.141, 6.194], [8.296, 1.01, 6.031], [4.502, 8.222, 12.082], [-0.05, 2.29, 11.486], [8.242, 5.737, 7.354], [5.286, 4.387, 8.293], [8.204, 7.285, 11.153], [10.488, 8.053, 6.308], [6.395, 3.799, 7.284], [1.221, 2.452, 12.478], [2.153, 3.563, 5.574], [4.987, 4.023, 9.856], [10.048, 0.758, 10.966], [2.837, 2.265, 12.386], [8.825, 5.439, 5.868], [1.271, 7.229, 8.806], [3.838, 4.085, 7.631], [4.148, 1.145, 9.421], [3.606, 3.637, 12.018], [0.274, 1.742, 5.864], [6.582, 8.46, 15.004], [5.646, 10.298, 13.074], [6.728, 1.001, 6.361], [0.624, 3.317, 6.108], [4.247, 0.236, 13.884], [7.765, 7.108, 9.592], [0.298, 2.574, 9.829], [6.477, 1.127, 7.989], [5.515, 0.352, 9.076], [0.276, 5.761, 12.38], [6.04, 10.189, 10.493], [2.257, 3.944, 9.96], [6.797, 8.0, 7.378], [0.885, 4.306, 9.143], [1.538, 8.068, 5.79], [9.853, 0.628, 8.058], [2.889, 5.972, 6.119], [6.051, 10.086, 5.937], [9.631, 4.965, 11.576], [1.617, 0.344, 9.241], [4.785, 4.361, 5.214], [2.914, 0.873, 11.549], [1.393, 5.702, 8.491], [2.99, 0.194, 10.084], [0.15, 0.955, 9.407], [9.567, 6.902, 5.57], [9.379, 3.369, 11.982], [5.806, 9.197, 11.788], [3.026, 7.697, 11.132], [9.976, 4.324, 5.538], [4.895, 9.647, 8.258], [7.15, 6.618, 8.171], [6.222, 2.207, 5.377], [8.232, 6.551, 15.481], [9.661, 7.874, 11.486], [7.487, 4.775, 5.105], [0.604, 3.731, 7.662], [3.409, 4.463, 6.097], [5.507, 8.925, 6.94], [6.265, 3.812, 5.663], [3.61, 4.531, 10.629], [1.427, 7.461, 10.391], [0.049, 7.833, 7.96], [10.118, 4.887, 10.018], [2.859, 7.511, 6.558], [8.203, 5.734, 11.716], [9.984, 9.557, 5.959], [7.098, 8.249, 11.894], [9.77, 0.587, 6.451], [8.824, 2.997, 22.848], [1.831, 8.248, 22.855], [7.074, 9.662, 23.333], [3.574, 0.602, 24.862], [0.187, 4.136, 21.086], [7.184, 0.169, 19.525], [1.717, 7.908, 20.684], [5.326, 1.749, 24.436], [5.765, 4.561, 14.74], [3.792, 1.604, 20.678], [3.579, 8.294, 24.813], [3.603, 5.518, 19.4], [7.155, 6.905, 20.829], [1.827, 5.526, 23.045], [7.077, 5.853, 24.857], [0.024, 3.367, 17.625], [7.076, 4.412, 23.332], [1.826, 2.999, 22.851], [9.956, 2.06, 15.214], [5.329, 2.995, 22.849], [3.575, 9.661, 23.337], [1.578, 7.306, 15.908], [8.826, 8.246, 22.851], [3.342, 0.008, 19.49], [0.077, 5.853, 24.86], [5.324, 0.275, 23.048], [7.076, 0.604, 24.858], [6.758, 2.246, 16.091], [0.307, 5.135, 19.22], [3.599, 4.145, 21.215], [8.825, 1.75, 24.433], [3.577, 3.044, 24.807], [3.502, 9.371, 21.19], [1.828, 6.998, 24.437], [1.826, 0.276, 23.047], [0.075, 0.604, 24.86], [3.578, 5.851, 24.858], [2.004, 2.044, 16.1], [8.796, 1.47, 19.217], [0.065, 9.354, 21.216], [0.076, 9.663, 23.336], [3.576, 4.412, 23.332], [8.803, 8.081, 20.773], [1.829, 6.534, 19.194], [5.306, 8.076, 20.678], [5.344, 2.888, 20.783], [7.081, 9.433, 21.198], [7.037, 4.198, 21.18], [5.3, 4.201, 19.26], [5.327, 6.998, 24.433], [1.826, 1.749, 24.435], [0.075, 8.294, 24.811], [0.029, 0.24, 19.539], [1.781, 1.32, 19.264], [6.991, 1.645, 20.932], [8.826, 0.273, 23.045], [1.902, 2.742, 20.725], [5.324, 8.247, 22.849], [6.931, 5.425, 19.412], [5.301, 6.737, 19.16], [5.327, 5.524, 23.043], [2.031, 4.041, 19.204], [7.073, 8.295, 24.808], [10.287, 6.04, 17.359], [7.076, 3.046, 24.81], [0.046, 1.659, 21.01], [0.073, 3.046, 24.807], [0.076, 4.414, 23.333], [8.827, 6.998, 24.436], [8.827, 5.525, 23.046], [10.295, 6.824, 20.472], [8.826, 2.868, 20.689], [7.066, 4.8, 17.241], [5.034, 1.693, 17.046], [7.93, 7.08, 18.291], [8.445, 4.074, 14.828], [0.592, 7.224, 11.834], [3.565, 6.913, 20.928], [6.838, -0.451, 15.374], [2.845, 6.227, 15.704], [8.191, 0.041, 14.574], [9.495, 8.652, 16.565], [3.258, 9.133, 10.301], [3.616, 6.158, 10.797], [3.876, 0.472, 17.463], [2.287, 4.838, 14.964], [0.042, 0.495, 17.416], [3.402, 8.14, 13.472], [8.985, 7.096, 16.876], [5.308, 9.668, 19.343], [3.935, 7.039, 14.646], [3.562, 5.772, 17.259], [7.026, 4.006, 15.688], [5.168, 0.539, 15.339], [5.87, 1.755, 18.626], [2.169, 7.757, 12.552], [6.984, -0.252, 17.102], [0.403, 2.011, 16.599], [4.226, 3.122, 16.994], [8.789, 4.472, 19.373], [1.732, 9.293, 19.249], [8.826, 9.434, 19.287], [3.651, 1.72, 13.71]]}, "run_times": ["melt and quench of 2 cells with the learned potential PET-MAD, 64 runs (175 atoms): 2,237 to 7,540 s each on 4 vCPUs (AMD EPYC, Intel Xeon).", "r²SCAN relaxation, 126 runs (175 atoms): 213 to 1,659 s each on 16 vCPUs (AMD EPYC, Intel Xeon).", "HSE06 single point, 3 runs (175 atoms): 982 to 1,616 s each on 16 vCPUs (AMD EPYC, Intel Xeon)."]}